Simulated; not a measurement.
{"formula": "TiSiS", "space_group": "P4/nmm", "property": "relaxed structure and formation energy", "method": {"name": "r²SCAN", "program": "dft", "known_error": "On compounds other than oxides and halides in our tests, it missed measured formation enthalpies by 0.06 eV per atom and volumes by 1.6% on average. Its competing phases and elements may have used any of our builds. Put on one zero, their energies agreed within 0.13 meV per atom in nine of ten, but about one magnetic run in fifty ended in another state."}, "notes": ["A learned potential took the relaxation's first steps, and DFT finished it. No distortion of lower symmetry was looked for, except any that an order of spins or orbitals brings, so the crystal may be unstable against one.", "The hull is built from a list of measured and predicted phases of these elements, in the same method. Most of those were relaxed by a learned potential and then loosely by DFT, which in a few left the potential's cell as it was.", "In our tests the cohesive energies of 22 transition metals missed by 0.4 eV per atom on average, and a compound carries its elements' errors in proportion.", "The states at the Fermi level are averaged over about 0.1 eV.", "The TiSi₂ in the mixture lies 23 meV per atom below its usual form, which is in space group Fddd (COD 1532210).", "Our list of phases has no other structure of this formula, so none was compared."], "structure": {"origin_choice": 2, "cell": {"a": 3.415, "c": 7.655}, "sites": [["Ti", "2c", 0.25, 0.25, 0.2691], ["Si", "2a", 0.75, 0.25, 0], ["S", "2c", 0.25, 0.25, 0.6219]], "relaxed_in": "r²SCAN", "before_relaxation": {"source": "a calculated one from the Alexandria database", "space_group": "P4/nmm", "origin_choice": 2, "cell": {"a": 3.422, "c": 7.656}, "sites": [["Ti", "2c", 0.25, 0.25, 0.2696], ["Si", "2a", 0.75, 0.25, 0], ["S", "2c", 0.25, 0.25, 0.6212]]}}, "values": {"formation_energy_eV_per_atom": -1.067, "energy_above_hull_meV_per_atom": 40, "cohesive_energy_eV_per_atom": 5.17, "band_gap_eV": 0.0, "states_at_fermi_level_per_eV_per_atom": 0.22, "unenhanced_sommerfeld_coefficient_mJ_per_K2_per_mol_of_atoms": 0.52, "density_g_per_cm3": 4.02, "volume_Å3_per_atom": 14.88, "magnetic_order": "none", "dimensions_of_bonding": 3, "is_polar": false, "nearest_neighbours_Å": {"Si–Si": 2.41, "Ti–S": 2.55}, "neighbours": {"Ti": "5 S (4 at 2.55 and 1 at 2.70 Å), 4 Si at 2.68 Å and 4 Ti at 3.41 Å", "Si": "4 Si at 2.41 Å and 4 Ti at 2.68 Å", "S": "5 Ti (4 at 2.55 and 1 at 2.70 Å) [STi₅ square pyramid]"}, "lowest_mixture_of_other_formulas": [{"formula": "Ti3S4", "space_group": "P6_3/m", "share_of_atoms": 0.583, "formation_energy_eV_per_atom": -1.663, "structure_is_by_analogy": true}, {"formula": "TiSi2", "space_group": "Cmcm", "share_of_atoms": 0.25, "formation_energy_eV_per_atom": -0.547, "structure_is_from": "the Materials Project"}, {"formula": "Si", "share_of_atoms": 0.167}], "energy_above_that_mixture_meV_per_atom": 40}, "notes_on_the_results": {"notes": ["Through its 5 S, Ti shares edges with 8 Ti, and corners with 4 Ti (Ti–S–Ti 142°). That count leaves out Si.", "The formation energy is relative to ω-Ti (lower in r²SCAN than its usual form), diamond Si and orthorhombic S₈.", "The relaxed crystal is itself among the listed phases, one built by analogy with a form of HfSiS.", "No lower state came from starting with parallel spins.", "It has no gap, as the valence and conduction bands overlap, by at least 0.23 eV."]}, "run_times": {"relaxation_and_ground_state": ["The learned potential PET-MAD, first guess at the structure, which DFT may not use (6 atoms): 16 s on 4 vCPUs (AMD EPYC).", "r²SCAN single point, 5 runs (6 atoms): from 6 s (384 k-points, light settings) to 9 s (384 k-points, spin-polarised, light settings) on 4 vCPUs (AMD EPYC), summing to 40 s.", "r²SCAN relaxation, 2 runs (6 atoms): 9 s (432 k-points, 3 steps) and 12 s (196 k-points, 6 steps) on 4 vCPUs (AMD EPYC).", "r²SCAN single point with band energies, 3 runs (6 atoms, 486 k-points): from 7 s (bands at 50 k-points) to 13 s (bands at 228 k-points) on 4 vCPUs (AMD EPYC), summing to 27 s.", "r²SCAN single point with band energies (6 atoms, 486 k-points, bands at 736 k-points): 10 s on 16 vCPUs (AMD EPYC).", "Together these used 9.6 vCPU-minutes."]}}